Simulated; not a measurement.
{"formula": "Sr2Pt4CuSb3", "space_group": "P-4m2", "property": "optical response and colour of a metal", "method": {"name": "r²SCAN", "program": "dft", "known_error": "In our tests on 21 metals, its reflectance near 633 nm missed the measured one by 4 percentage points in the median, but by 19 to 28 in copper, TiN and AuAl₂, and in an earlier test by 38 in VN."}, "notes": ["The spectrum is that of independent particles, without local fields or spin–orbit coupling. The free electrons' damping isn't calculated, but taken as 0.1 eV. The transitions between bands are smeared by 0.1 eV, and their lifetimes, which would smooth peaks and dips, are left out.", "A reflectance is a flat surface's at normal incidence, and the colour is that of its mirror reflection in daylight. They and ε are means over polarisations. The film is free-standing and has that mean ε, and the sunlight is AM1.5G. The sphere is far smaller than the wavelength, and a value for a range is a mean over photon energy.", "The lowest plasmon is taken as the first energy at which ε₁ rises through zero with an ε₂ under 2, or under 5 if that zero is sharp. The strongest peak of energy loss can lie far higher. Over 8 eV ε₁ often grazes zero, so the plasmon can be many eV wide, and another zero could have counted. Its energy hasn't been tested against measurement."], "values": {"unscreened_plasma_energy_of_free_electrons_eV": 4.19, "least_unscreened_plasma_energy_over_polarisations_eV": 3.1, "polarisation_of_plasmon_and_onset": "across c", "lowest_plasmon_eV": 13.39, "interband_onset_eV": null, "reflectance_percent": {"450 nm": 49, "550 nm": 47, "633 nm": 51, "650 nm": 51}, "permittivity_at_633_nm": {"ε1": -2.6, "ε2": 14}, "interband_ε2": {"0.5 eV": 41, "0.75 eV": 24, "1 eV": 16, "1.25 eV": 16, "1.5 eV": 16, "2 eV": 12, "3 eV": 9.3, "5 eV": 6.3}, "plasmonic_quality_−ε1/ε2_at_633_nm": 0.19, "colour_CIELAB": {"L*": 75, "a*": 2, "b*": -1, "C*": 2}, "sunlight_absorbed_by_an_opaque_piece_percent": 46, "daylight_through_a_10_nm_film_percent": 36, "width_of_hyperbolic_range_eV": 0.0, "absorption_of_a_small_sphere_in_water_um2_per_um3": {"400 to 700 nm": 21, "700 to 1350 nm": 8.5}, "mean_interband_ε2_from_800_to_2500_nm": 20}, "structure": {"cell": {"a": 4.595, "c": 10.443}, "sites": [["Sr", "2g", 0, 0.5, 0.2557], ["Pt", "1a", 0, 0, 0], ["Pt", "1b", 0.5, 0.5, 0], ["Pt", "2g", 0, 0.5, 0.6189], ["Cu", "1c", 0.5, 0.5, 0.5], ["Sb", "1d", 0, 0, 0.5], ["Sb", "2g", 0, 0.5, 0.8682]], "relaxed_in": "r²SCAN", "starting_structure": "a calculated one from the Alexandria database"}, "ground_state": {"method": "r²SCAN", "program": "dft", "energy_above_hull_meV_per_atom": 5, "magnetic_order": "none"}, "notes_on_the_results": {"notes": ["The free electrons' plasma energy is 4.19 eV (4.6 across c and 3.1 along c). The plasmon is given for light polarised across c, where the crystal conducts best. That polarisation's ε₁ first rises through zero at 1.38 eV, but with an ε₂ of 11 that is too damped to count as a plasmon. The lowest zero that is sharp, or has little loss, is the plasmon at 13.39 eV.", "For light polarised across c, the ε₂ of the transitions between bands is already over 1 at 0.3 eV, the lowest energy that is looked at, so no onset is given. A clear window, in which it stays under 1 just above the plasmon, is looked for only where the plasmon lies under 5 eV.", "At 633 nm, by axis, ε is 2.4 + 12i across c and −13 + 17i along c. Depending on the polarisation, it reflects 42% across c and 68% along c, a contrast of 26 points.", "Between 0.5 and 5 eV, a small sphere of it in water absorbs with its most prominent peak at 2.92 eV, where its cross-section for each volume is 35 μm² per μm³ and ε is −1.2 + 4.1i for the polarisation that absorbs most. By 5 eV that cross-section has risen further, to 52. The sphere's plasmon needs ε₁ near −3.5 and a small ε₂.", "From 1.38 eV to 2.76 eV, ε₁ is negative for one polarisation and positive for another, and that is the widest of several such stretches. But to count as hyperbolic it has to be larger in size than ε₂ in both, and no such range is 0.05 eV wide. Within that stretch it comes nearest at 2.20 eV, where ε is 6.0 + 12i across c and −7.5 + 9.1i along c."]}, "run_times": {"this_property": ["r²SCAN single point with independent-particle optics (10 atoms, 294 k-points, 147-point k-mesh for the optics, 174 bands, k·p interpolation between the k-points): 2.0 min on 4 vCPUs (AMD EPYC)."]}}